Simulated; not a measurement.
{"formula": "Tl2TeBr6", "space_group": "P4/mnc", "property": "relaxed structure and ground state", "method": {"name": "vdW-DF-cx", "program": "VASP 6.6.1", "in_general": "The crystal is relaxed with density functional theory in VASP, a plane-wave PAW code, using vdW-DF-cx, a nonlocal van der Waals functional, with spin. DFT starts from a learned potential's guess (PET-MAD or PET-OMat) where that lies near the starting structure, and from the starting structure too where the guess goes far. A few collinear magnetic orders are tried wherever a moment survives, and the relaxation keeps the starting symmetry unless such an order lowers it. All this is at 0 K, for perfectly ordered crystals, without zero-point energy, spin–orbit coupling or a Hubbard U. VASP gives the energies, forces and stresses, and our own optimiser moves the atoms and the cell, with the stress corrected for the finite cutoff.", "caveats": ["Spin–orbit coupling, which is left out, may narrow this gap. In our tests on 202 insulators with thallium, pooled over methods from PBE and r²SCAN to hybrids and G₀W₀, it took 0.15 eV off the gap in the median, and up to 1.0."]}, "structure": {"cell": {"a": 7.252, "c": 11.01}, "sites": [["Tl", "4d", 0, 0.5, 0.25], ["Te", "2a", 0, 0, 0], ["Br", "4e", 0, 0, 0.2478], ["Br", "8h", 0.2055, 0.3127, 0]], "relaxed_in": "vdW-DF-cx", "starting_structure": "a measured one from the Crystallography Open Database", "before_relaxation": {"space_group": "P4/mnc", "cell": {"a": 7.468, "c": 10.682}, "sites": [["Tl", "4d", 0, 0.5, 0.25], ["Te", "2a", 0, 0, 0], ["Br", "4e", 0, 0, 0.255], ["Br", "8h", 0.2292, 0.2883, 0]]}}, "values": {"volume_Å3_per_atom": 32.17, "density_g_per_cm3": 5.83, "formation_energy_eV_per_atom": -0.601, "band_gap_eV": 1.96, "least_direct_gap_eV": 2.17, "magnetic_order": "none"}, "measured": ["Measured at an unlisted temperature: a = 7.468 Å and c = 10.682 Å (Journal of Alloys and Compounds 367, 115, 2004; COD 1533512). The relaxed volume is 2.8% smaller. In the measured cell, the relaxed fractional coordinates put every atom within 0.26 Å of its measured place."], "notes_on_the_results": {"notes": ["Relaxed Tl₂TeBr₆: space group P4/mnc, 18 atoms in the primitive cell, 32.17 Å³ per atom, 5.83 g/cm³", "Neighbours: Tl has 8 Br (4 at 3.41 and 4 at 3.63 Å) [distorted TlBr₈ cube; 4 more Br at 4.16 Å]. Te has 6 Br (4 at 2.71 and 2 at 2.73 Å) [TeBr₆ octahedron]. Br1 has 1 Te at 2.73 Å and 4 Tl at 3.63 Å. Br2 has 1 Te at 2.71 Å and 2 Tl at 3.41 Å.", "DFT ends in this structure both from the starting structure and from a learned potential's guess.", "Formation energy: −0.601 eV per atom, from hcp Tl (space group P6_3/mmc), trigonal Te (space group P3_121) and solid Br₂ (space group Cmce).", "Magnetism: no moments survive from a start with parallel spins.", "Band gap (vdW-DF-cx): 1.96 eV, indirect, from M to R. The least direct gap is 2.17 eV, at a point near k = (0.41, 0, 0.42). Spin–orbit coupling, which is left out, may narrow this gap. In our tests on 202 insulators with thallium, pooled over methods from PBE and r²SCAN to hybrids and G₀W₀, it took 0.15 eV off the gap in the median, and up to 1.0. Here k is in the reciprocal axes of the conventional cell."]}, "run_times": {"this_calculation": ["VASP, vdW-DF-cx single point, 2 runs (18 atoms, 8 k-points, spin-polarised, light settings): 68 s to 2.8 min each on 32 vCPUs (AMD EPYC).", "The learned potential PET-OMat, finite-difference Hessian to precondition DFT's relaxation, 3 runs (18 atoms): 6 to 11 s each on 4 vCPUs (AMD EPYC), summing to 24 s.", "VASP, vdW-DF-cx relaxation, 3 runs (18 atoms): from 3.7 min (36 k-points, 3 steps) to 12 min (8 k-points, 6 steps) on 32 vCPUs (AMD EPYC), summing to 20 min.", "VASP, vdW-DF-cx single point with band energies (18 atoms, 16 k-points, bands at 92 k-points): 5.1 min on 32 vCPUs (AMD EPYC).", "Together these used 15 vCPU-hours."]}}